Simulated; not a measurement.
{"formula": "MnScCl6", "space_group": "C2", "property": "relaxed structure and formation energy", "method": {"name": "r²SCAN+U+rVV10 (U = 1.7 eV on Mn)", "program": "dft", "known_error": "On oxides and halides with a U in our tests, it missed measured formation enthalpies by 0.03 eV per atom and volumes by 2% on average. Its competing phases and elements may have used any of our builds. Put on one zero, their energies agreed within 0.13 meV per atom in nine of ten, but about one magnetic run in fifty ended in another state."}, "notes": ["A learned potential took the relaxation's first steps, and DFT finished it. No distortion of lower symmetry was looked for, except any that an order of spins or orbitals brings, so the crystal may be unstable against one.", "The hull is built from a list of measured and predicted phases of these elements, in the same method. Most of those were relaxed by a learned potential and then loosely by DFT, which in a few left the potential's cell as it was.", "The energies of the metals with a U, and of O₂, F₂ and Cl₂, each have a shift that is fitted to measured formation enthalpies.", "A label such as Cl1 counts that element's sites, in the structure's order.", "Through its 6 Cl, Mn shares edges with 3 Sc. Through its 6 Cl, Sc shares edges with 3 Mn.", "Our list of phases has no other structure of this formula, so none was compared.", "In our tests on five chlorides and bromides, the gap in r²SCAN with a U was up to 1.5 eV too narrow.", "r²SCAN+U+rVV10 can choose the wrong magnetic order, or give one to a crystal that really has none."], "caution": "Some of these results are doubtful; see the notes after them.", "structure": {"cell": {"a": 6.109, "b": 10.946, "c": 6.1, "beta": 107.06}, "sites": [["Mn", "2a", 0, 0, 0], ["Sc", "2a", 0, 0.6742, 0], ["Cl", "4c", 0.225, 0.8346, 0.2424], ["Cl", "4c", 0.2385, 0.006, 0.773], ["Cl", "4c", 0.2518, 0.651, 0.7536]], "relaxed_in": "r²SCAN+U+rVV10 (U = 1.7 eV on Mn)", "before_relaxation": {"source": "a calculated one from the Open Quantum Materials Database", "space_group": "C2", "cell": {"a": 6.198, "b": 11.018, "c": 6.313, "beta": 107.78}, "sites": [["Mn", "2a", 0, 0, 0], ["Sc", "2a", 0, 0.6727, 0], ["Cl", "4c", 0.2192, 0.834, 0.2367], ["Cl", "4c", 0.2311, 0.0066, 0.7805], ["Cl", "4c", 0.2472, 0.6466, 0.7602]]}}, "values": {"formation_energy_eV_per_atom": -1.82, "energy_above_hull_meV_per_atom": 19, "band_gap_eV": 0.4, "gap_is_direct": false, "least_direct_gap_eV": 0.55, "density_g_per_cm3": 2.66, "volume_Å3_per_atom": 24.37, "magnetic_order": "ferromagnetic", "kind_of_order_is_decided_in_this_method": false, "net_moment_μB_per_formula_unit": 4.0, "dimensions_of_bonding": 2, "is_polar": true, "nearest_neighbours_Å": {"Mn–Cl": 2.29, "Sc–Cl": 2.44}, "neighbours": {"Mn": "6 Cl (2 at 2.29, 2 at 2.44 and 2 at 2.48 Å) [MnCl₆ octahedron, angles 86 to 95°]", "Sc": "6 Cl (2 at 2.44, 2 at 2.46 and 2 at 2.56 Å) [ScCl₆ octahedron, angles 82 to 96°]", "Cl1": "1 Sc at 2.44 Å and 1 Mn at 2.48 Å (Sc–Cl–Mn 93°)", "Cl2": "1 Mn at 2.29 Å and 1 Sc at 2.56 Å (Mn–Cl–Sc 96°)", "Cl3": "1 Mn at 2.44 Å and 1 Sc at 2.46 Å (Mn–Cl–Sc 95°)"}, "shortest_distances_of_other_pairs_Å": {"Mn–Sc": 3.57}, "lowest_mixture_of_other_formulas": [{"formula": "MnCl3", "space_group": "P-1", "share_of_atoms": 0.5, "formation_energy_eV_per_atom": -1.253, "structure_is_by_analogy": true}, {"formula": "ScCl3", "space_group": "R-3", "share_of_atoms": 0.5, "formation_energy_eV_per_atom": -2.426, "structure_is_from": "the Materials Project"}], "energy_above_that_mixture_meV_per_atom": 19}, "notes_on_the_results": {"notes": ["The strongest bonds, judged by their lengths, form layers, and the shortest contact between those is Cl–Cl at 3.60 Å.", "The formation energy is relative to Mn's fitted energy, hcp Sc (ferromagnetic in r²SCAN+rVV10, unlike the real metal; the moments lower that metal by about 40 meV per Sc atom) and Cl₂'s fitted energy.", "The magnetic order is undecided, since the lowest states are too close to rank with confidence.", "The gap depends on the order: in r²SCAN+U+rVV10 and on the same k-points, another state, with opposed spins and no net moment, has a gap that is 0.13 eV wider.", "Occupations of the d shells' natural orbitals, out of 1 for each spin, with U = 1.7 eV on Mn: Mn, majority 1.00 × 3, 0.99, 0.61 and minority 0.23, 0.16, 0.06 × 2, 0.04.", "The electrons with a U may settle in several states, and this is the lowest that a search found in this cell.", "The band gap is indirect, from the zone-boundary point k = (0, 1, 0) to a point near k = (0.33, 0, −0.27). Both edges of the gap belong to the majority spin. The least direct gap within one spin lies at a point near k = (0.33, 0, −0.37). Here k is in the reciprocal axes of the conventional cell."]}, "run_times": {"relaxation_and_ground_state": ["The learned potential PET-OMat, first guess at the structure, which DFT may not use (8 atoms): 10 s on 4 vCPUs (Intel Xeon).", "r²SCAN+U+rVV10 single point, 5 runs (8 atoms, spin-polarised): from 5 s (3×3×3 k-mesh, light settings) to 9 s (4×4×4 k-mesh, light settings) on 4 vCPUs (AMD EPYC), summing to 35 s.", "r²SCAN+U+rVV10 single point, 6 runs (spin-polarised): from 6 s (16 atoms, 32 k-points, light settings) to 19 s (8 atoms, 192 k-points) on 16 vCPUs, summing to 66 s.", "r²SCAN+U+rVV10 search for the lowest filling of the orbitals, 2 runs (8 atoms, 18 k-points, spin-polarised, light settings): 9 to 14 s each on 4 vCPUs (AMD EPYC).", "r²SCAN+U+rVV10 relaxation, 4 runs (spin-polarised): from 15 s (16 atoms, 96 k-points, 2 steps) to 17 s (8 atoms, 192 k-points, 2 steps) on 16 vCPUs, summing to 65 s.", "r²SCAN+U+rVV10 single point with band energies, 3 runs (8 atoms, 192 k-points, spin-polarised): from 9 s (bands at 27 k-points) to 33 s (bands at 187 k-points) on 16 vCPUs, summing to 56 s.", "Together these used 54 vCPU-minutes."]}}